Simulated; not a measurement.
{"formula": "CuScOTe", "space_group": "P4/nmm", "property": "lattice thermal conductivity", "of": {"temperature_K": 600}, "method": {"name": "the phonons' Boltzmann equation with three-phonon, four-phonon and isotope scattering, and wave-like tunnelling between branches, on forces from r²SCAN", "program": "The DFT code, phono3py 4.13 and FourPhonon 1.3, with our own scripts for the force constants", "known_error": "In our tests near 300 K, some in PBEsol, crystals that were too anharmonic for this method or had imaginary modes came out at 0.3 to 4 times the measured value."}, "notes": ["The crystal is taken as perfectly ordered, and any mixing of its elements on one kind of site, as in a solid solution, would usually lower the conductivity, and greatly if their masses differ widely.", "Wavevectors q are in the reciprocal axes of the conventional cell.", "The values leave out spin–orbit coupling.", "The remaining notes are on the crystal's structure and ground state.", "r²SCAN puts Cu's and Ag's filled d levels too high, so such a compound's gap is typically 0.6 to 1.1 eV too narrow, and can close."], "caution": "Some of these results are doubtful; see the notes after them.", "values": {"conductivity_W_per_m_K": null}, "structure": {"origin_choice": 2, "cell": {"a": 3.794, "c": 9.343}, "sites": [["Cu", "2a", 0.75, 0.25, 0], ["Sc", "2c", 0.25, 0.25, 0.3984], ["O", "2b", 0.75, 0.25, 0.5], ["Te", "2c", 0.25, 0.25, 0.802]], "relaxed_in": "r²SCAN", "starting_structure": "a calculated one from the Open Quantum Materials Database"}, "ground_state": {"method": "r²SCAN", "program": "dft", "energy_above_hull_meV_per_atom": 100, "magnetic_order": "none"}, "notes_on_the_results": {"notes": ["The conductivity isn't settled, since at 600 K the calculated widths of its phonons are on average 17.3% of their frequencies, counting none as over 100%, and we trust this perturbation theory only up to 8%. The fitted force constants give no imaginary phonon.", "The solution itself came to 1.18 W/(m K), as a mean over directions. That and the figures below may be far off, and count as no values. In our tests, crystals that were too anharmonic mostly came out at 0.4 to 0.9 times their measured conductivities, but CuI at 4 times. The force constants were fitted to the forces in 90 randomly displaced supercells, with Born charges found by perturbation theory with r²SCAN.", "By direction, the solution came to 1.52 W/(m K) in the plane of a and b, and 0.51 along c.", "The heat capacity is 2.39 MJ/(m³ K). In displacements as large as classical thermal motion's, the cubic forces are 27% of the harmonic ones. The strongest bonds set that figure, which says little of a loosely held atom. Over all the modes, most of which carry little heat, the phonons' widths are on average 17.3% of their frequencies. Four-phonon collisions make 21% of the scattering of those that carry the heat.", "Half of the heat is carried by phonons below 289 cm⁻¹, and nine tenths below 473, in a spectrum that reaches 586. Half is carried by free paths of over 1.1 nm, in modes that hold 7.7% of the heat capacity. Half is carried by phonons that are faster than 2.8 km/s, and half by those that live longer than 0.34 ps. These medians follow whichever modes still carry the heat, so more scattering can raise them. Those figures are of the mean over directions. In the worst one, half of the heat is carried by modes that hold 0.12% of the heat capacity, and the carriers' velocities have a median component that way of 2.1 km/s, and their lifetimes a median of 2.8 ps. In the best, those are 6.1%, 2.3 km/s and 0.33 ps.", "By frequency, in steps of 100 cm⁻¹ from zero, the shares of the heat are 29, 14, 9, 22, 19 and 7%. By branch, counted from the lowest at each wavevector, the first 6 carry 6, 9, 9, 2, 1 and 1%, and the other 18 together 71%.", "These are the 8 modes with the largest shares of the heat on this mesh of 1,125 wavevectors, each with its number of equivalent wavevectors, its frequency, speed and lifetime, and their joint share: branch 3 at q = (0, 0, 1/5), ×2, 33 cm⁻¹, 4.5 km/s, 9.3 ps, 2.5%; branch 3 at q = (1/15, 0, 0), ×4, 30 cm⁻¹, 4.4 km/s, 5.5 ps, 2.2%; branch 2 at q = (1/15, 0, 1/5), ×8, 25 cm⁻¹, 2.5 km/s, 7.0 ps, 1.8%; branch 3 at q = (1/15, 0, 1/5), ×8, 38 cm⁻¹, 3.5 km/s, 3.0 ps, 1.5%; branch 2 at q = (1/15, 1/15, 0), ×4, 25 cm⁻¹, 2.6 km/s, 7.2 ps, 0.9%; branch 22 at q = (2/15, 1/15, 2/5), ×16, 481 cm⁻¹, 6.2 km/s, 0.42 ps, 0.8%; branch 2 at q = (1/15, 1/15, 1/5), ×8, 27 cm⁻¹, 2.3 km/s, 3.9 ps, 0.7%; branch 1 at q = (1/15, 0, 0), ×4, 11 cm⁻¹, 1.9 km/s, 10 ps, 0.7%. The modes nearest Γ also stand for the longer waves that the mesh misses, so their shares, and those of the lowest frequencies, depend on the mesh. The four-phonon rates are sampled at random, so the lifetime and share of a mode that is scattered mostly that way can be far off.", "It would be 24% higher without four-phonon scattering, the same with one isotope of each element, and 2% lower by relaxation times, which treat every collision as resisting the flow. Tunnelling between modes gives 25% of it, or 0.30 W/(m K), which is left out of the shares of the heat above. Our own correction for the longest sound waves, which phono3py's mesh samples poorly, gives 4% of the conductivity. In grains of 100 nm, whose walls scatter every phonon, it is 1.15 W/(m K), or 97% as much. That includes 0.30 W/(m K) of tunnelling, which was calculated again with the walls' scattering added to the modes' widths. Of the heat in those grains, tunnelling aside, half is carried below 294 cm⁻¹ and nine tenths below 480, and the lowest three branches carry 22%. With tunnelling, the conductivity within such a grain is 1.49 W/(m K) along a, 1.49 along b and 0.47 along c. Tunnelling isn't calculated again for the mean values without four-phonon scattering and with one isotope of each element, but is held at 0.30 W/(m K).", "By the fitted force constants, the lowest optical mode at Γ is 52 cm⁻¹, moving the atoms mostly perpendicular to c, with 56% of its kinetic energy on Sc, 19% on Cu and 17% on O; and the lowest mode of the waves that double the cell, at Z, is 27 cm⁻¹, moving the atoms mostly perpendicular to c, with 59% of its kinetic energy on Te and 41% on Cu. Under 40 cm⁻¹ the fit can be off by tens of cm⁻¹, and can hide a weak instability. A mode can be low because its atoms are heavy, so these shares needn't show which atom is held most loosely.", "At 600 K its phonons are strongly damped. Heat then also shifts their frequencies, which is left out, and can change the value by a third or more.", "A separate calculation of its harmonic spectrum, by frozen waves, found no imaginary mode at its own wavevectors."]}, "run_times": {"this_property": ["Drawing of randomly displaced supercells: 1 s on 4 vCPUs (AMD EPYC).", "r²SCAN single point, 80 runs: from 13 s (24 atoms, 12 k-points) to 51 s (40 atoms, 2×2×2 k-mesh) on 4 vCPUs (Intel Xeon), summing to 35 min.", "r²SCAN single point, 14 runs: from 7 s (40 atoms, 12 k-points) to 64 s (40 atoms, 3×3×3 k-mesh) on 16 vCPUs, summing to 5.0 min.", "r²SCAN DFPT permittivity and Born charges with their ground state (8 atoms, 192 k-points, 720-point k-mesh for the density and further k-points of its own for the field's response): 23 s on 16 vCPUs (AMD EPYC).", "phono3py and FourPhonon, phonon Boltzmann transport with three-phonon scattering and randomly sampled four-phonon processes, after a fit of force constants to given forces (8 atoms, 1,125 three-phonon q-points): 2.5 min on 16 vCPUs (AMD EPYC).", "Together these used 4.4 vCPU-hours."]}}